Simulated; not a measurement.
{"formula": "NH4PO3", "space_group": "P2_12_12_1", "property": "band gap", "method": {"name": "HSE06, without phonons or spin–orbit coupling, but for the values that name the coupling", "program": "dft"}, "notes": ["HSE06's band edges were sought on its k-mesh, at points where the ground state's bands lie at or near their edges, and where its own levels pointed to a narrower gap. So a place that symmetry doesn't fix is usually taken from those bands, and is only rough.", "Coordinates of k are in the reciprocal axes of the conventional cell."], "values": {"band_gap_eV": 7.39, "gap_type": "indirect", "valence_top_at": "near k = (0, 0.43, 0)", "conduction_bottom_at": "Γ", "least_direct_gap_eV": 7.44, "least_direct_gap_at": "Γ", "band_gap_with_spin_orbit_eV": 7.39}, "structure": {"cell": {"a": 4.222, "b": 6.513, "c": 11.66}, "sites": [["N", "4a", 0.1497, 0.1735, 0.1576], ["H", "4a", 0.0642, 0.1666, 0.0754], ["H", "4a", 0.0268, 0.7133, 0.2852], ["H", "4a", 0.167, 0.7224, 0.6587], ["H", "4a", 0.235, 0.0287, 0.1773], ["P", "4a", 0.0279, 0.3315, 0.5737], ["O", "4a", 0.1168, 0.0394, 0.9214], ["O", "4a", 0.1784, 0.2419, 0.6779], ["O", "4a", 0.2247, 0.6618, 0.9681]], "relaxed_in": "r²SCAN+rVV10", "starting_structure": "a calculated one from the Open Quantum Materials Database"}, "ground_state": {"method": "r²SCAN+rVV10", "program": "dft", "energy_above_hull_meV_per_atom": 0, "band_gap_eV": 6.08, "magnetic_order": "none"}, "notes_on_the_results": {"notes": ["Spin–orbit coupling doesn't change the gap in r²SCAN on this structure, and so is taken not to change HSE06's."], "on_the_method": {"known_error": "In our tests on 19 crystals other than halides to which it gave over 6 eV, HSE06 missed the measured gap, mostly an edge of absorption, by 0.65 eV on average, and was usually too narrow."}}, "run_times": {"this_property": ["HSE06 single point with band energies (36 atoms, 30 k-points, bands at 7 k-points): 39 s on 16 vCPUs (Intel Xeon).", "r²SCAN single point (36 atoms, 30 k-points): 25 s on 4 vCPUs (Intel Xeon).", "r²SCAN single point (36 atoms, 120 k-points): 16 s on 16 vCPUs (Intel Xeon).", "r²SCAN single point with band energies, 2 runs (36 atoms, 30 k-points): 15 s (bands at 20 k-points) and 20 s (bands at 61 k-points) on 16 vCPUs (Intel Xeon).", "r²SCAN single point with band energies (36 atoms, 30 k-points, bands at 8 k-points): 28 s on 4 vCPUs (Intel Xeon).", "r²SCAN+SOC single point with band energies (36 atoms, 30 k-points, with a search for the band edges over many further k-points): 1.7 min on 16 vCPUs (Intel Xeon).", "Together these used 54 vCPU-minutes.", "Of these, the runs added for a study of the band edges with spin–orbit coupling (methods run: r²SCAN, r²SCAN+SOC) used 44 vCPU-minutes.", "A calculation may also rest on runs that weren't added for it."]}}